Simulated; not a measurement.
{"formula": "MgTi4Rh5", "space_group": "P4/mmm", "property": "relaxed structure and formation energy", "method": {"name": "r²SCAN", "program": "dft", "known_error": "On alloys and other crystals with few anions or none in our tests, it missed measured formation enthalpies by 0.05 eV per atom and volumes by 1.5% on average. Its competing phases and elements may have used any of our builds. Put on one zero, their energies agreed within 0.13 meV per atom in nine of ten, but about one magnetic run in fifty ended in another state."}, "notes": ["A learned potential took the relaxation's first steps, and DFT finished it. No distortion of lower symmetry was looked for, except any that an order of spins or orbitals brings, so the crystal may be unstable against one.", "The hull is built from a list of measured and predicted phases of these elements, in the same method. Most of those were relaxed by a learned potential and then loosely by DFT, which in a few left the potential's cell as it was.", "In our tests the cohesive energies of 22 transition metals missed by 0.4 eV per atom on average, and a compound carries its elements' errors in proportion.", "The states at the Fermi level are averaged over about 0.1 eV.", "A label such as Ti1 counts that element's sites, in the structure's order.", "The formation energy is relative to hcp Mg, ω-Ti (lower in r²SCAN than its usual form) and fcc Rh.", "Our list of phases has no other structure of this formula, so none was compared."], "caution": "Some of these results are doubtful; see the notes after them.", "values": {"formation_energy_eV_per_atom": -0.802, "energy_above_hull_meV_per_atom": 21, "cohesive_energy_eV_per_atom": 5.57, "band_gap_eV": 0.0, "states_at_fermi_level_per_eV_per_atom": 0.86, "unenhanced_sommerfeld_coefficient_mJ_per_K2_per_mol_of_atoms": 2.02, "density_g_per_cm3": 8.2, "volume_Å3_per_atom": 14.8, "magnetic_order": "none", "dimensions_of_bonding": 3, "is_polar": false, "nearest_neighbours_Å": {"Ti–Rh": 2.6, "Mg–Rh": 2.76}, "neighbours": {"Mg": "8 Rh at 2.76 Å, 2 Ti at 3.02 Å and 4 Mg at 3.13 Å", "Ti1": "8 Rh (4 at 2.60 and 4 at 2.71 Å), 1 Mg at 3.02 Å and 5 Ti (1 at 3.06 and 4 at 3.13 Å)", "Ti2": "8 Rh at 2.67 Å and 6 Ti (1 at 2.99, 1 at 3.06 and 4 at 3.13 Å)", "Rh1": "8 Ti at 2.67 Å and 6 Rh (2 at 2.99 and 4 at 3.13 Å)", "Rh2": "4 Ti at 2.60 Å, 4 Mg at 2.76 Å and 5 Rh (1 at 2.93 and 4 at 3.13 Å)", "Rh3": "8 Ti (4 at 2.67 and 4 at 2.71 Å) and 6 Rh (1 at 2.93, 1 at 2.99 and 4 at 3.13 Å)"}, "lowest_mixture_of_other_formulas": [{"formula": "TiRh", "space_group": "Cmcm", "share_of_atoms": 0.6, "formation_energy_eV_per_atom": -0.814, "structure_is_by_analogy": true}, {"formula": "MgTiRh2", "space_group": "P4/mmm", "share_of_atoms": 0.4, "formation_energy_eV_per_atom": -0.838, "structure_is_from": "OQMD"}], "energy_above_that_mixture_meV_per_atom": 21}, "structure": {"cell": {"a": 3.126, "c": 15.147}, "sites": [["Mg", "1a", 0, 0, 0], ["Ti", "2g", 0, 0, 0.1996], ["Ti", "2g", 0, 0, 0.4013], ["Rh", "1d", 0.5, 0.5, 0.5], ["Rh", "2h", 0.5, 0.5, 0.1092], ["Rh", "2h", 0.5, 0.5, 0.3026]], "relaxed_in": "r²SCAN", "before_relaxation": {"source": "a calculated one from the Alexandria database", "space_group": "P4/mmm", "cell": {"a": 3.149, "c": 15.213}, "sites": [["Mg", "1a", 0, 0, 0], ["Ti", "2g", 0, 0, 0.1992], ["Ti", "2g", 0, 0, 0.4012], ["Rh", "1d", 0.5, 0.5, 0.5], ["Rh", "2h", 0.5, 0.5, 0.1092], ["Rh", "2h", 0.5, 0.5, 0.3024]]}}, "notes_on_the_results": {"notes": ["In a separate calculation of its elastic constants at 0 K, a strain lowered the structure's energy, so it came out mechanically unstable. These values are for it undistorted.", "The relaxed crystal is itself among the listed phases, one from Alexandria.", "No lower state came from starting with parallel or opposed spins."]}, "run_times": {"relaxation_and_ground_state": ["The learned potential PET-MAD, first guess at the structure, which DFT may not use (10 atoms): 10 s on 4 vCPUs (Intel Xeon).", "r²SCAN single point, 16 runs (10 atoms): from 12 s (256 k-points, light settings) to 34 s (256 k-points, spin-polarised, light settings) on 4 vCPUs (AMD EPYC), summing to 5.3 min.", "r²SCAN single point, 4 runs (20 atoms, 128 k-points, spin-polarised, light settings): 11 to 19 s each on 16 vCPUs (AMD EPYC), summing to 57 s.", "r²SCAN relaxation (10 atoms, 288 k-points, 6 steps): 10 s on 16 vCPUs (AMD EPYC).", "r²SCAN single point with band energies (10 atoms, 324 k-points, bands at 162 k-points): 9 s on 16 vCPUs (AMD EPYC).", "Together these used 42 vCPU-minutes."]}}